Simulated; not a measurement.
{"formula": "Ga3AlP4", "space_group": "P-43m", "property": "a dopant's or impurity's charge states, levels and formation energy", "of": {"defect": "Ag on Ga's site"}, "series": ["Guests on Ga's site in Ga3AlP4 (P-43m)", "Ag on Ga's site in different crystals"], "results": {"r²SCAN": {"method": {"name": "r²SCAN supercell at one k-point, searched from several starting structures in PBEsol, corrected for its size, and set against HSE06's band edges, with the energies of the states that are stable or nearly so from a larger supercell of 96 atoms", "program": "VASP 6.6.1 for the supercells and the alignment of the band edges, and our DFT code for the host's permittivities, gap in HSE06 and competing phases, with our own scripts for the search, the relaxations and the size correction", "known_error": "As it's run here, against 33 measured levels of 4d and 5d metals on a site (21 in Si or Ge), this method was 0.18 eV off on average, or 14% of the gap (35% at worst), and mostly too high, where guessing mid-gap is 26% off. Any that it didn't find in the gap (5) count as at its edge. That passed our mark. The tests of the method as it's run here weren't blind: the calculation, and our rules for which values count, were refined after results on those cases had been seen, though nothing was fitted to them. Localised holes have come out as much as 0.8 eV too deep, which for Zn in Ga₂O₃ was 108% of the measured depth. Formation energies were checked only for 8 interstitial 3d metals in Si, and were 0.43 eV (16%) from measured ones on average, and mostly too low.", "formation_energies": "They are VASP's, all raised by 0.01 eV, which is our DFT code's difference from it on single points at a charge of −2, each with its own elements. That is because VASP's PAW files here are lighter."}, "values": {"host_band_gap_in_HSE06_eV": 2.29, "stable_charges": [1, 0, -1, -2], "transition_levels": [{"charges": "+1/0", "above_valence_band_eV": 0.11, "below_conduction_band_eV": 2.18}, {"charges": "0/-1", "above_valence_band_eV": null, "below_conduction_band_eV": null}, {"charges": "-1/-2", "rests_on": "the carrier's orbital in the distorted cell without it, which avoids self-interaction", "above_valence_band_eV": 1.15, "below_conduction_band_eV": 1.14}], "formation_energy_with_fermi_level_at_valence_band_top_eV": {"+1": 1.98, "0": 2.09, "-1": 2.72, "-2": 3.87}, "formation_energy_with_fermi_level_in_mid_gap_eV": 1.58, "growth_for_these_energies": {"favours_the_defect": "most", "chemical_potentials_from_elements_at_0_K_eV": {"Ag": 0.0, "Ga": -0.97}, "in_equilibrium_with": ["elemental Ag", "solid Ag₃P₁₁ from the Materials Project", "solid GaP from the Materials Project"]}, "unpaired_electrons": {"+1": 3, "0": null, "-1": 1, "-2": 0}}, "bader_charges": {"method": "Bader's partition of r²SCAN's density in our DFT code, on VASP's structures and spins, in units of e. They are usually much smaller than formal charges.", "by_the_cell's_charge": {"+1": {"guest": 0.21, "atom_that_it_replaces": 0.92, "nearest_neighbours": [{"element": "P", "count": 4, "mean_charge": -1.01, "in_the_perfect_crystal": -1.24}]}, "0": {"guest": 0.18, "atom_that_it_replaces": 0.92, "nearest_neighbours": [{"element": "P", "count": 4, "mean_charge": -1.09, "in_the_perfect_crystal": -1.24}]}, "−2": {"guest": 0.1, "atom_that_it_replaces": 0.92, "nearest_neighbours": [{"element": "P", "count": 4, "mean_charge": -1.24, "in_the_perfect_crystal": -1.24}]}}}, "second_code": {"method": "Our DFT code repeated the stable states in r²SCAN as single points on VASP's structures and spins, with its own PAW files and its own energies of the elements. It then searched each for a lower electronic state, with the spin free and the atoms held. The structures, the band edges, any change in a larger supercell and any hydrogen-like estimate are taken from the first calculation, so those aren't checked. For a localised carrier only the closed shell at its structure was repeated, since its energy is taken from that.", "levels_above_valence_band": {"(+1/0)": {"VASP_eV": 0.11, "dft_eV": 0.1, "difference_as_percent_of_the_gap": -0.3}, "(−1/−2)": {"VASP_eV": 1.15, "dft_eV": 1.14, "difference_as_percent_of_the_gap": -0.6}}, "formation_energy_from_the_elements_in_mid_gap": {"VASP_eV": 2.55, "dft_eV": 2.56, "difference_as_percent": 0.2}, "search_by_charge": {"+1": "It found no state more than 0.05 eV lower.", "0": "It found no state more than 0.05 eV lower.", "−2": "It found no state more than 0.05 eV lower."}}}, "HSE06": {"method": {"name": "HSE06 supercell at one k-point, with the atoms relaxed from where r²SCAN left them after a search in PBEsol, and corrected for its size, with r²SCAN's changes of energy in a larger supercell of 96 atoms", "program": "Our DFT code, after the semilocal runs in VASP 6.6.1, with our own scripts for the search, the relaxations and the size correction", "known_error": "As it's run here, against 33 measured levels of 4d and 5d metals on a site (21 in Si or Ge), this method was 0.12 eV off on average, or 10% of the gap (32% at worst), and mostly too high, where guessing mid-gap is 26% off. Any that it didn't find in the gap (6) count as at its edge. That passed our mark. The tests of the method as it's run here weren't blind: the calculation, and our rules for which values count, were refined after results on those cases had been seen, though nothing was fitted to them. It usually binds a localised hole less deeply than the study in r²SCAN does."}, "values": {"host_band_gap_eV": 2.29, "stable_charges": [1, 0, -1, -2], "transition_levels": [{"charges": "+1/0", "above_valence_band_eV": 0.03, "below_conduction_band_eV": 2.26}, {"charges": "0/-1", "above_valence_band_eV": 0.58, "below_conduction_band_eV": 1.71}, {"charges": "-1/-2", "above_valence_band_eV": 1.01, "below_conduction_band_eV": 1.28}], "capture_of_a_carrier": {"charge_before": -1, "captures": "electron", "zero_phonon_line_eV": 1.28, "relaxation_energy_eV": 0.19, "mean_phonon_energy_meV": 33, "huang_rhys_factor": 5.8, "classical_barrier_to_nonradiative_capture_eV": 1.54, "emission_peak_if_radiative_eV": 1.09, "emission_width_at_300_K_eV": 0.25}}}, "DD-RSH-CAM": {"method": {"name": "DD-RSH-CAM supercell at one k-point, with the atoms relaxed from where r²SCAN left them after a search in PBEsol, and corrected for its size, with r²SCAN's changes of energy in a larger supercell of 96 atoms", "program": "Our DFT code, after the semilocal runs in VASP 6.6.1, with our own scripts for the search, the relaxations and the size correction", "known_error": "As it's run here, against 31 measured levels of 4d and 5d metals on a site (21 in Si or Ge), this method was 0.17 eV off on average, or 13% of the gap (32% at worst), and mostly too high, where guessing mid-gap is 25% off. Any that it didn't find in the gap (6) count as at its edge. That passed our mark. It gave no value for 2 more. The tests of the method as it's run here weren't blind: the calculation, and our rules for which values count, were refined after results on those cases had been seen, though nothing was fitted to them. Localised holes have come out over 1 eV too deep, which for Li in MgO is over 150% of the measured depth."}, "values": {"host_band_gap_eV": 2.37, "stable_charges": [1, 0, -1, -2], "transition_levels": [{"charges": "+1/0", "above_valence_band_eV": 0.14, "below_conduction_band_eV": 2.24}, {"charges": "0/-1", "above_valence_band_eV": 0.67, "below_conduction_band_eV": 1.71}, {"charges": "-1/-2", "above_valence_band_eV": 1.07, "below_conduction_band_eV": 1.3}], "capture_of_a_carrier": {"charge_before": -1, "captures": "electron", "zero_phonon_line_eV": 1.3, "relaxation_energy_eV": 0.19, "mean_phonon_energy_meV": 33, "huang_rhys_factor": 5.8, "classical_barrier_to_nonradiative_capture_eV": 1.65, "emission_peak_if_radiative_eV": 1.11, "emission_width_at_300_K_eV": 0.25}}}}, "agreement": "The functionals r²SCAN, HSE06 and DD-RSH-CAM agree that this defect can turn positive (a donor level) or negative (an acceptor level), and that it is stable at a charge of +1, 0, −1 and −2. A level counts here however deep it is, and needn't dope the crystal. Of the levels that can be compared, (−1/−2) differs most: r²SCAN, HSE06 and DD-RSH-CAM put it 50%, 44% and 45% of the way up their gaps, and differ by 6% of the gap. Levels that aren't settled in r²SCAN are left out of this comparison, and may differ more. These results aren't independent: the hybrids start from r²SCAN's structures and spins, or from each other's, and try no other charge, and r²SCAN takes HSE06's band edges.", "formation_energy_from_the_elements_in_mid_gap": {"about": "The guest comes from its element at 0 K, and any atom that it replaces returns to its own, so no compound limits their chemical potentials. The Fermi level is in the middle of HSE06's gap, and each method has its own lowest charge there. The elements have r²SCAN's structures and magnetic orders in each method, but for weak moments and moves worth under 0.05 eV, and any change that r²SCAN found in a larger supercell is added in each. Unless it's noted otherwise, the r²SCAN and rev-vdW-DF2 values are VASP's, shifted by our DFT code's difference from it on single points in r²SCAN. The HSE06 value comes from the same code and supercells as its levels, with no dispersion forces. The rev-vdW-DF2 value comes from single points in VASP on r²SCAN's structures and spins, at each charge within 0.5 eV of the lowest in r²SCAN. HSE06's and rev-vdW-DF2's formation energies haven't been checked against measurements. The charge in mid-gap is −1 in r²SCAN, −2 in HSE06.", "r²SCAN": {"program": "VASP, shifted towards our DFT code", "charge": -1, "energy_eV": 2.56}, "HSE06": {"program": "our DFT code", "charge": -2, "energy_eV": 2.6, "by_charge_with_fermi_level_at_valence_band_top_eV": {"+1": 3.27, "0": 3.31, "−1": 3.88, "−2": 4.89}}, "rev-vdW-DF2": {"no_value": "In r²SCAN the state in mid-gap has a localised carrier that this functional isn't expected to hold, so it wasn't run."}, "agreement": {"on_the_sign": "they agree", "spread_eV": 0.04, "spread_as_percent_of_the_mean_size": 2}}, "explaining_quantities": {"about": "These are for the first supercell, and the charges that came out stable, except those whose energy is only an estimate. Each functional relaxes from the last one's structure, and stops once it's predicted to gain under 8 meV more (16 in r²SCAN, after its first step), so distances may be a few hundredths of an Å off its own minimum, or still the last one's. One k-point can split bonds that should be equal, by as much as 6% for a soft centre in a narrow gap, and so a splitting of that size doesn't show a real distortion. A guest's move off its site may be false too. Orbitals are Kohn–Sham ones at the supercell's one k-point, which misses the band edges, and count from that functional's own valence-band top with no correction for the cell's charge, so they aren't transition levels. The nearest atoms needn't all be bonded.", "host_band_edges_on_r²SCAN's_structure_with_the_mean_potentials_aligned": {"r²SCAN": {"valence_band_top_eV": 0.0, "conduction_band_bottom_eV": 1.89}, "HSE06": {"valence_band_top_eV": -0.26, "conduction_band_bottom_eV": 2.03}}, "host_static_permittivity_in_r²SCAN_principal_values": [10.9, 10.9, 10.9], "r²SCAN": {"moments_and_shares": "within VASP's atomic spheres", "nearest_atoms_of_the_replaced_atom_Å": {"P": [2.36, 2.36, 2.36, 2.36]}, "by_charge": {"+1": {"nearest_atoms_Å": {"P": [2.47, 2.47, 2.47, 2.48]}, "guest_off_its_site_Å": 0.01, "largest_move_of_a_host_atom_Å": 0.12, "the_cell's_moment_μB": 3, "moment_on_the_guest_μB": 0.33, "highest_filled_orbital": {"eV": -0.46, "percent_on_the_guest": 14}, "lowest_empty_orbital": {"eV": -0.03, "percent_on_the_guest": 22}}, "0": {"is_settled": false, "nearest_atoms_Å": {"P": [2.42, 2.43, 2.5, 2.5]}, "guest_off_its_site_Å": 0.1, "largest_move_of_a_host_atom_Å": 0.14, "the_cell's_moment_μB": 2, "moment_on_the_guest_μB": 0.25, "highest_filled_orbital": {"eV": -0.1, "percent_on_the_guest": 23}, "lowest_empty_orbital": {"eV": 0.23, "percent_on_the_guest": 24}}, "-1": {"nearest_atoms_Å": {"P": [2.44, 2.44, 2.45, 2.45]}, "guest_off_its_site_Å": 0.02, "largest_move_of_a_host_atom_Å": 0.11, "percent_of_the_trapped_carrier_on_the_guest": 32}, "-2": {"nearest_atoms_Å": {"P": [2.44, 2.44, 2.45, 2.45]}, "guest_off_its_site_Å": 0.0, "largest_move_of_a_host_atom_Å": 0.08, "the_cell's_moment_μB": 0, "highest_filled_orbital": {"eV": 0.35, "percent_on_the_guest": 31}, "lowest_empty_orbital": {"eV": 2.23, "percent_on_the_guest": 2}}}}, "HSE06": {"moments_and_shares": "Hirshfeld's and Voronoi's, in our DFT code", "nearest_atoms_of_the_replaced_atom_Å": {"P": [2.36, 2.36, 2.36, 2.36]}, "by_charge": {"+1": {"nearest_atoms_Å": {"P": [2.48, 2.48, 2.48, 2.49]}, "guest_off_its_site_Å": 0.01, "largest_move_of_a_host_atom_Å": 0.13, "the_cell's_moment_μB": 3, "moment_on_the_guest_μB": 0.46, "highest_filled_orbital": {"eV": -0.54, "percent_on_the_guest": 7}, "lowest_empty_orbital": {"eV": 0.36, "percent_on_the_guest": 15}}, "0": {"no_atom_moved_in_this_functional": true, "nearest_atoms_Å": {"P": [2.42, 2.43, 2.5, 2.5]}, "guest_off_its_site_Å": 0.1, "largest_move_of_a_host_atom_Å": 0.14, "the_cell's_moment_μB": 2, "moment_on_the_guest_μB": 0.34, "highest_filled_orbital": {"eV": -0.13, "percent_on_the_guest": 14}, "lowest_empty_orbital": {"eV": 0.59, "percent_on_the_guest": 16}}, "-1": {"no_atom_moved_in_this_functional": true, "nearest_atoms_Å": {"P": [2.44, 2.44, 2.46, 2.46]}, "guest_off_its_site_Å": 0.03, "largest_move_of_a_host_atom_Å": 0.11, "the_cell's_moment_μB": 1, "moment_on_the_guest_μB": 0.2, "highest_filled_orbital": {"eV": 0.1, "percent_on_the_guest": 15}, "lowest_empty_orbital": {"eV": 0.74, "percent_on_the_guest": 19}}, "-2": {"nearest_atoms_Å": {"P": [2.44, 2.44, 2.45, 2.45]}, "guest_off_its_site_Å": 0.01, "largest_move_of_a_host_atom_Å": 0.08, "the_cell's_moment_μB": 0, "highest_filled_orbital": {"eV": 0.25, "percent_on_the_guest": 18}, "lowest_empty_orbital": {"eV": 2.66, "percent_on_the_guest": 1}}}}, "DD-RSH-CAM": {"moments_and_shares": "Hirshfeld's and Voronoi's, in our DFT code", "nearest_atoms_of_the_replaced_atom_Å": {"P": [2.37, 2.37, 2.37, 2.37]}, "by_charge": {"+1": {"nearest_atoms_Å": {"P": [2.49, 2.49, 2.49, 2.49]}, "guest_off_its_site_Å": 0.01, "largest_move_of_a_host_atom_Å": 0.13, "the_cell's_moment_μB": 3, "moment_on_the_guest_μB": 0.43, "highest_filled_orbital": {"eV": -0.52, "percent_on_the_guest": 7}, "lowest_empty_orbital": {"eV": 0.54, "percent_on_the_guest": 14}}, "0": {"nearest_atoms_Å": {"P": [2.43, 2.43, 2.51, 2.51]}, "guest_off_its_site_Å": 0.1, "largest_move_of_a_host_atom_Å": 0.14, "the_cell's_moment_μB": 2, "moment_on_the_guest_μB": 0.31, "highest_filled_orbital": {"eV": -0.1, "percent_on_the_guest": 13}, "lowest_empty_orbital": {"eV": 0.77, "percent_on_the_guest": 14}}, "-1": {"no_atom_moved_in_this_functional": true, "nearest_atoms_Å": {"P": [2.44, 2.44, 2.46, 2.46]}, "guest_off_its_site_Å": 0.03, "largest_move_of_a_host_atom_Å": 0.11, "the_cell's_moment_μB": 1, "moment_on_the_guest_μB": 0.18, "highest_filled_orbital": {"eV": 0.12, "percent_on_the_guest": 13}, "lowest_empty_orbital": {"eV": 0.88, "percent_on_the_guest": 17}}, "-2": {"nearest_atoms_Å": {"P": [2.45, 2.45, 2.45, 2.45]}, "guest_off_its_site_Å": 0.0, "largest_move_of_a_host_atom_Å": 0.08, "the_cell's_moment_μB": 0, "highest_filled_orbital": {"eV": 0.25, "percent_on_the_guest": 15}, "lowest_empty_orbital": {"eV": 2.78, "percent_on_the_guest": 1}}}}}, "structure": {"host": {"relaxed_in": "r²SCAN", "relaxed_by": "our DFT code", "cell": {"a": 5.459}, "sites": [["Ga", "3c", 0, 0.5, 0.5], ["Al", "1a", 0, 0, 0], ["P", "4e", 0.25, 0.25, 0.25]], "starting_structure": "an ordered model of a disordered alloy, made by putting other elements into a structure from the Materials Project or the Crystallography Open Database and relaxing it with the learned potential PET-OMat"}, "defect_in_r²SCAN": {"supercell_vectors_Å": [[-5.459, -5.459, 5.459], [-5.459, 5.459, 5.459], [-5.459, 0.0, -10.919]], "the_16_nearest_atoms_from_the_guest_by_charge_Å": {"+1": [["P", 1.44, 1.42, 1.42], ["P", 1.44, -1.42, -1.43], ["P", -1.43, 1.42, -1.43], ["P", -1.44, -1.43, 1.42], ["Al", 0.03, -2.74, 2.73], ["Al", -0.03, -2.74, -2.74], ["Al", -0.01, 2.75, 2.74], ["Ga", -2.74, -2.75, -0.03], ["Ga", -2.75, 0.02, 2.74], ["Ga", 2.75, -2.75, 0.02], ["Al", 0.02, 2.75, -2.75], ["Ga", 2.75, -0.02, 2.74], ["Ga", -2.75, 2.75, 0.02], ["Ga", -2.75, -0.02, -2.76], ["Ga", 2.76, 0.02, -2.75], ["Ga", 2.76, 2.75, -0.03]], "0, not settled": [["P", 1.47, -1.27, -1.44], ["P", -1.48, -1.26, 1.45], ["P", -1.43, 1.5, -1.39], ["P", 1.42, 1.5, 1.4], ["Al", 0.01, -2.6, -2.72], ["Al", -0.01, -2.6, 2.72], ["Ga", 2.75, -2.62, -0.02], ["Ga", -2.75, -2.62, 0.02], ["Ga", 2.74, 0.08, 2.74], ["Ga", -2.75, 0.08, -2.73], ["Al", 0.01, 2.82, -2.72], ["Ga", 2.78, 0.1, -2.77], ["Al", -0.02, 2.83, 2.73], ["Ga", -2.78, 0.1, 2.77], ["Ga", 2.74, 2.83, -0.02], ["Ga", -2.75, 2.83, 0.02]], "-1": [["P", 1.45, 1.33, 1.45], ["P", -1.44, 1.34, -1.44], ["P", 1.44, -1.38, -1.43], ["P", -1.43, -1.38, 1.44], ["Al", 0.02, 2.68, 2.72], ["Al", -0.03, 2.68, -2.72], ["Ga", 2.73, 2.68, 0.02], ["Ga", -2.73, 2.68, -0.02], ["Al", 0.02, -2.72, -2.72], ["Ga", -2.73, -2.72, 0.04], ["Al", -0.02, -2.73, 2.73], ["Ga", 2.74, -2.73, -0.03], ["Ga", -2.77, -0.01, -2.76], ["Ga", -2.78, -0.05, 2.76], ["Ga", 2.78, -0.05, -2.75], ["Ga", 2.77, -0.02, 2.77]], "-2": [["P", 1.4, -1.42, -1.4], ["P", -1.4, -1.42, 1.41], ["P", -1.41, 1.41, -1.41], ["P", 1.41, 1.41, 1.41], ["Ga", 2.72, -0.05, -2.72], ["Ga", -2.73, -0.05, 2.72], ["Al", -0.03, 2.73, -2.72], ["Al", 0.03, 2.73, 2.72], ["Ga", -2.72, 2.73, -0.03], ["Ga", 2.72, 2.73, 0.04], ["Ga", -2.73, 0.05, -2.73], ["Ga", 2.73, 0.05, 2.73], ["Al", 0.04, -2.74, -2.73], ["Ga", 2.73, -2.74, -0.05], ["Al", -0.04, -2.74, 2.73], ["Ga", -2.73, -2.74, 0.05]]}}}, "notes": {"on all the methods": ["Charges from +4 to −4 were calculated, in a supercell of 48 atoms whose images lie 9.5 Å apart. There, at one mean-value k-point, away from Γ, VASP relaxed 66 defect structures with PBEsol, and then, with r²SCAN, the best at each charge that the defect held. A relaxation stops, often at its first step in the second functional, once it is predicted to gain under 4 meV more in the first or 8 meV in the second (16 after its first step), and that gain is counted. One that runs out of steps may have up to 50 meV left. The size correction (after Kumagai and Oba) uses a static permittivity of 10.9. Of the structures in PBEsol, 32 began from random distortions, at charges of +1, 0, −1 and −2. Where PBEsol left other forms near the best there, the lowest few were relaxed in r²SCAN too. That stage found no clearly lower state that is counted.", "Only the nearest neighbours are listed, so longer bonds may be left out.", "Every value leaves out spin–orbit coupling, which in r²SCAN narrows the host's gap by 0.02 eV (1%).", "The host was relaxed with its symmetry kept. On a coarser k-mesh that both codes took, VASP's gap with the supercell's PAW files differs from our DFT code's in HSE06 by +0.000 eV (+0.0%), and in DD-RSH-CAM by +0.007 eV (+0.3%).", "DD-RSH-CAM's share of exact exchange comes from the electronic permittivity in r²SCAN, and wasn't made self-consistent. Fitted to the screening in the random-phase approximation on r²SCAN's bands, its inverse range is 1.25 Å⁻¹.", "The search can still miss a lower structure. In 91 settled defects of a random sample, twelve further random starting structures at each charge that they held lowered the least energy at some Fermi level by over 0.1 eV in 11, in r²SCAN's first supercell. The median of those falls was 0.4 eV (17% of the gap), and the largest 1.9 eV. Counting unstable charges too, 27 of 424 states fell by over 0.1 eV. This record's values include no such further random structures.", "To scale any error here, 0.1 eV is 4.4% of this crystal's gap in HSE06. The tests and other runs of ours that the methods' notes cite mostly used earlier builds of the programs."], "on r²SCAN": ["Aligned by the mean electrostatic potential, HSE06's valence-band top lies 0.26 eV below r²SCAN's, and its conduction-band bottom 0.14 eV above r²SCAN's, whose gap is 1.89 eV with the supercell's settings. Unless it is said below, a deep level stays put while those edges move, so its depth changes by that edge's shift.", "With r²SCAN, VASP also relaxed the states that are stable or nearly so in a larger supercell, of 96 atoms whose images lie 13.4 Å apart, and corrected them likewise. That changed their energies by −0.29 eV at +1, −0.23 eV at 0, −0.12 eV at −1, −0.12 eV at −1 with the hole trapped and −0.01 eV at −2. The results include those changes, while the structures are the first cell's. Any other charge takes the change of the nearest one that was repeated without a trapped carrier. Counting from the valence-band top, the first cell alone gave (+1/0) at 0.05 eV; (0/−1) unsettled at 0.52 eV; (−1/−2) at 1.03 eV. A still larger cell might move (−1/−2) by up to as much again, either way.", "The level (0/−1) isn't settled, since if the localised hole comes out too deep, it comes out too near the valence band. The crossing (0/−2) doesn't depend on that, and lies 0.89 eV above the valence-band top. At the level (−1/−2) the hole is localised on a single Ag (one with 4 P neighbours), though it is at the point of spreading. Its energy is taken from the orbital that it empties, in the distorted cell with that orbital filled, since r²SCAN would spread it out, and moves with the valence-band top from r²SCAN to HSE06.", "At a charge of −2, it has 4 P at 2.44 Å, where Ga had 4 P at 2.36 Å. At a charge of 0, with two unpaired electrons and 58% of the atoms' spin on one Ag and two P, it has 4 P at 2.42 to 2.50 Å, where Ga had 4 P at 2.36 Å. At a charge of +1, with three unpaired electrons and 70% of the atoms' spin on one Ag and four P, it has 4 P at 2.47 Å, where Ga had 4 P at 2.36 Å. At a charge of −1 the defect has the localised hole. 32% of its orbital is on one Ag, with 38% in all on four P nearby. The Ag's 4 bonds to P, of 2.44 Å, change by between −0.01 and +0.01 Å.", "These energies put the crystal 3 meV per atom above its competing phases of other formulas, which is within the functional's error, so it is taken as level with them, which narrows the chemical potentials' range or fixes them.", "The following capture's numbers are only for information, and aren't settled, since the carrier is loosely trapped, and in an earlier test in GaN such a one's emission came out 0.8 eV too low, or 23% of its gap. At a charge of −1 the defect can capture an electron from the conduction-band bottom, which frees 1.14 eV. The atoms then move, by 1.8 amu^½ Å in mass-weighted distance, and give 0.16 eV to phonons, so the emission peaks at 0.98 eV. That relaxation includes its change of +0.01 eV from the first supercell to the larger one in r²SCAN, since that cell changed the two charges' energies unequally. Of the first supercell's 0.15 eV, 0.04 eV is the correction for the cell's size, mostly for the ions' polarisation beyond it. The motion and its forces are only those within the cell. By the forces that set off that motion, the phonons' mean energy is 33 meV, and so the Huang–Rhys factor is 5.0. That makes the band 0.17 eV wide at half its height in the cold, and 0.23 eV at 300 K. The two states' parabolas cross 1.5 eV up, which is the classical barrier to capture without light. Any error in HSE06's gap passes into these energies.", "Where Ag has a partly filled d or f shell, its levels are less sure, since r²SCAN misplaces such a shell. The spin isn't settled, since in the first supercell, with no unpaired electrons the charge of 0 lies only about 0.07 eV higher than with two.", "These numbers aren't settled, and are only for information. With the Fermi level at the valence-band top, the formation energy came out at 6.17 eV at a charge of +4. Counted from the valence-band top, the runs put the level (0/−1) at 0.63 eV.", "With the Fermi level at the valence-band top, the formation energy is 4.01 eV at a charge of +3 and 3.07 eV at +2. By these runs those charges are never stable, and in a larger cell the defect may not keep them.", "With the Fermi level less than 0.35 eV below the conduction-band bottom its energy is below zero, so it would form until it had pushed the Fermi level back.", "The level (+1/0) lies inside r²SCAN's own valence band, and would leave the gap if it moved with that edge to HSE06's. In GaN, two holes that spread as far over their neighbours as this one still came out about 0.2 eV too deep, or 6% of its gap, in the larger supercell. The level (+1/0) lies so near the valence-band top that the charge +1 may not be stable. The charge −1 is stable by only 0.26 eV, which is within this method's error, so it may not be stable at all.", "The chemical potentials rest on energies at 0 K in r²SCAN, by our DFT code, of the elements, the host and any competing phases, each relaxed within its symmetry and searched for lower magnetic states in small cells. Those phases were picked from lists of known and predicted crystals by earlier calculations and learned potentials' estimates, so one may have been missed. Unmeasured cells that seem to be only the host with a little of the guest weren't counted."], "on HSE06": ["Our DFT code then relaxed the perfect cell and ten of the defect's structures in HSE06, on the same lattice. The perfect cell's atoms hardly moved. The valence-band top and the gap of 2.29 eV are HSE06's by our DFT code for the crystal's own cell, whose atoms were relaxed likewise, but on a k-mesh and with its symmetry kept. That hardly changed the gap.", "At each structure's end our DFT code searched for a lower electronic state, with the net spin free. The atoms were held in that search, so it can miss a state that is lower only once they have moved. At a charge of +4 it found a state 0.05 eV lower, with a net moment of 0.0 μB, which isn't counted, since a carrier is in a band or a wide orbital there, which gains too much by exchange with itself in so small a cell.", "With r²SCAN, VASP also relaxed the states that are stable or nearly so in a larger supercell, of 96 atoms whose images lie 13.4 Å apart, and corrected them likewise. That changed their energies by −0.29 eV at +1, −0.23 eV at 0, −0.12 eV at −1 and −0.01 eV at −2. HSE06 wasn't run in that cell, and its energies at those charges are given the same changes. A still larger cell might move a level by up to as much again, either way. Any other charge takes the change of the nearest one that was repeated without a trapped carrier. Where its own hole is spread and not trapped, that state takes the change of the one without it.", "As the Fermi level rises through the gap, the defect's charge goes from +1 to 0, then −1, then −2. (+1/0) lies 0.03 eV above the valence-band top and 2.26 eV below the conduction-band bottom. (0/−1) lies 0.58 eV above the valence-band top and 1.71 eV below the conduction-band bottom. (−1/−2) lies 1.01 eV above the valence-band top and 1.28 eV below the conduction-band bottom.", "Counting from the valence-band top, the study from r²SCAN's energies, in the same gap, has (+1/0) at 0.11 eV; (0/−1) unsettled at 0.63 eV; (−1/−2) at 1.15 eV. That study's energy at a charge of −1 isn't plain r²SCAN's, whose self-interaction tends to spread a carrier. The trapped hole's energy is taken from its orbital, as calculated in the same structure without that carrier.", "At a charge of −2, it has 4 P at 2.45 Å, where Ga had 4 P at 2.36 Å. At a charge of −1, with one unpaired electron and 68% of the atoms' spin on one Ag and four P, it has 4 P at 2.45 Å, where Ga had 4 P at 2.36 Å. At a charge of 0, with two unpaired electrons and 60% of the atoms' spin on three P and one Ag, it has 4 P at 2.42 to 2.50 Å, where Ga had 4 P at 2.36 Å. At a charge of +1, with three unpaired electrons and 66% of the atoms' spin on one Ag and four P, it has 4 P at 2.48 Å, where Ga had 4 P at 2.36 Å.", "The defect's own relaxation in HSE06 gained 0.03 eV at +4, 0.02 eV at +3, 0.05 eV at +2, 0.00 eV at +1, 0.00 eV at 0, 0.00 eV at −1 and 0.00 eV at −2. With self-interaction taken out, the study in r²SCAN traps a hole 1.15 eV from the valence-band top, at a charge of −1. Methods can differ by half an eV or more on such a carrier, even on one structure.", "At a charge of −1 the defect can capture an electron from the conduction-band bottom, which frees 1.28 eV. The atoms then move, by 2.1 amu^½ Å in mass-weighted distance, and give 0.19 eV to phonons, so the emission peaks at 1.09 eV. That relaxation includes its change of +0.01 eV from the first supercell to the larger one in r²SCAN, since that cell changed the two charges' energies unequally. Of the first supercell's 0.18 eV, 0.05 eV is the correction for the cell's size, mostly for the ions' polarisation beyond it. The motion and its forces are only those within the cell. By the forces that set off that motion, the phonons' mean energy is 33 meV, and so the Huang–Rhys factor is 5.8. That makes the band 0.19 eV wide at half its height in the cold, and 0.25 eV at 300 K. The two states' parabolas cross 1.5 eV up, which is the classical barrier to capture without light. Any error in HSE06's gap passes into these energies. Stiff modes rule the phonons' mean energy, so the Huang–Rhys factor is a lower bound. This isn't the light of a transition within Ag's own d or f shells, which wasn't calculated. This hybrid's light, as it's calculated here, wasn't checked against measurement.", "Where Ag has a partly filled d or f shell, its levels are less sure, since its starting structures and spins come from semilocal functionals, and a hybrid too can misplace such a shell.", "The level (+1/0) lies so near the valence-band top that the charge +1 may not be stable.", "The search can miss holes that are trapped on separate anions, and the hybrid was given a further start for them only where its notes say so, on one choice of atoms. So a state with several holes may lie lower than any here, by some tenths of an eV or more, which would move or add levels on the valence band's side."], "on DD-RSH-CAM": ["Our DFT code then relaxed the perfect cell and ten of the defect's structures in DD-RSH-CAM, on the same lattice. The perfect cell's atoms moved by up to 0.01 Å, which gained 0.01 eV, and the defect's structures were given the same moves beforehand. The valence-band top and the gap of 2.38 eV are DD-RSH-CAM's by our DFT code for the crystal's own cell, whose atoms were relaxed likewise, but on a k-mesh and with its symmetry kept. That widened the gap by 0.01 eV. DD-RSH-CAM's share of exact exchange falls from 100% at short range to 11% at long range, which is the inverse of the crystal's electronic permittivity, and is half way between at 0.4 Å.", "At each structure's end our DFT code searched for a lower electronic state, with the net spin free. The atoms were held in that search, so it can miss a state that is lower only once they have moved. At a charge of +4 it found a state 0.05 eV lower, with a net moment of 0.0 μB, which isn't counted, since a carrier is in a band or a wide orbital there, which gains too much by exchange with itself in so small a cell.", "With r²SCAN, VASP also relaxed the states that are stable or nearly so in a larger supercell, of 96 atoms whose images lie 13.4 Å apart, and corrected them likewise. That changed their energies by −0.29 eV at +1, −0.23 eV at 0, −0.12 eV at −1 and −0.01 eV at −2. DD-RSH-CAM wasn't run in that cell, and its energies at those charges are given the same changes. A still larger cell might move a level by up to as much again, either way. Any other charge takes the change of the nearest one that was repeated without a trapped carrier. Where its own hole is spread and not trapped, that state takes the change of the one without it.", "As the Fermi level rises through the gap, the defect's charge goes from +1 to 0, then −1, then −2. (+1/0) lies 0.14 eV above the valence-band top and 2.24 eV below the conduction-band bottom. (0/−1) lies 0.67 eV above the valence-band top and 1.71 eV below the conduction-band bottom. (−1/−2) lies 1.07 eV above the valence-band top and 1.30 eV below the conduction-band bottom.", "Counting from the valence-band top, the study from r²SCAN's energies, in HSE06's gap of 2.3 eV, has (+1/0) at 0.11 eV; (0/−1) unsettled at 0.63 eV; (−1/−2) at 1.15 eV. That puts (+1/0) 2.18 eV and (−1/−2) 1.14 eV below HSE06's conduction-band bottom. That study's energy at a charge of −1 isn't plain r²SCAN's, whose self-interaction tends to spread a carrier. The trapped hole's energy is taken from its orbital, as calculated in the same structure without that carrier.", "At a charge of −2, it has 4 P at 2.45 Å, where Ga had 4 P at 2.37 Å. At a charge of −1, with one unpaired electron and 68% of the atoms' spin on one Ag and four P, it has 4 P at 2.45 Å, where Ga had 4 P at 2.37 Å. At a charge of 0, with two unpaired electrons and 60% of the atoms' spin on three P and one Ag, it has 4 P at 2.43 to 2.51 Å, where Ga had 4 P at 2.37 Å. At a charge of +1, with three unpaired electrons and 66% of the atoms' spin on one Ag and four P, it has 4 P at 2.49 Å, where Ga had 4 P at 2.37 Å.", "The defect's own relaxation in DD-RSH-CAM gained 0.03 eV at +4, 0.03 eV at +3, 0.06 eV at +2, 0.01 eV at +1, 0.01 eV at 0, 0.00 eV at −1 and 0.00 eV at −2. With self-interaction taken out, the study in r²SCAN traps a hole 1.15 eV from the valence-band top, at a charge of −1. Methods can differ by half an eV or more on such a carrier, even on one structure.", "At a charge of −1 the defect can capture an electron from the conduction-band bottom, which frees 1.30 eV. The atoms then move, by 2.2 amu^½ Å in mass-weighted distance, and give 0.19 eV to phonons, so the emission peaks at 1.11 eV. That relaxation includes its change of +0.01 eV from the first supercell to the larger one in r²SCAN, since that cell changed the two charges' energies unequally. Of the first supercell's 0.18 eV, 0.05 eV is the correction for the cell's size, mostly for the ions' polarisation beyond it. The motion and its forces are only those within the cell. By the forces that set off that motion, the phonons' mean energy is 33 meV, and so the Huang–Rhys factor is 5.8. That makes the band 0.18 eV wide at half its height in the cold, and 0.25 eV at 300 K. The two states' parabolas cross 1.6 eV up, which is the classical barrier to capture without light. Any error in DD-RSH-CAM's gap passes into these energies. Stiff modes rule the phonons' mean energy, so the Huang–Rhys factor is a lower bound. This isn't the light of a transition within Ag's own d or f shells, which wasn't calculated. This hybrid's light, as it's calculated here, wasn't checked against measurement.", "Where Ag has a partly filled d or f shell, its levels are less sure, since its starting structures and spins come from semilocal functionals, and a hybrid too can misplace such a shell.", "The search can miss holes that are trapped on separate anions, and the hybrid was given a further start for them only where its notes say so, on one choice of atoms. So a state with several holes may lie lower than any here, by some tenths of an eV or more, which would move or add levels on the valence band's side."]}, "run_times": ["HSE06 single point, with a search for lower states, in our DFT code, 2 runs (48 atoms): 51 to 89 s each on 8 vCPUs (AMD EPYC, Intel Xeon).", "HSE06 relaxation, with a search for lower states, in our DFT code, 11 runs (48 atoms): 38 to 2,050 s each on 8 vCPUs (AMD EPYC, Intel Xeon).", "HSE06 band edges of the host in our DFT code, 2 runs (8 atoms): 6 to 7 s each on 16 vCPUs (AMD EPYC, Intel Xeon).", "HSE06 relaxation of the host's own cell in our DFT code (8 atoms): 9 s on 8 vCPUs (AMD EPYC).", "DD-RSH-CAM single point, with a search for lower states, in our DFT code, 2 runs (48 atoms): 62 to 272 s each on 8 vCPUs (AMD EPYC, Intel Xeon).", "DD-RSH-CAM relaxation, with a search for lower states, in our DFT code, 11 runs (48 atoms): 187 to 1,630 s each on 8 vCPUs (AMD EPYC, Intel Xeon).", "DD-RSH-CAM band edges of the host in our DFT code, 2 runs (8 atoms): 9 s each on 16 vCPUs (AMD EPYC).", "DD-RSH-CAM relaxation of the host's own cell in our DFT code (8 atoms): 35 s on 8 vCPUs (Intel Xeon).", "HSE06 single point of a reference in our DFT code, 2 runs (1 to 4 atoms): 9 to 31 s each on 8 vCPUs (AMD EPYC).", "r²SCAN single point, with a search for lower states, in our DFT code, 5 runs (48 atoms): 25 to 224 s each on 8 vCPUs (AMD EPYC, Intel Xeon).", "r²SCAN single point of a reference in our DFT code, 2 runs (1 to 4 atoms): 3 to 5 s each on 8 vCPUs (AMD EPYC)."]}